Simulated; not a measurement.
{"material": "amorphous Hf₈₉Si₁₁ oxide", "family": "amorphous high-κ oxides", "design": {"base": "Hf", "second": "Si", "second_percent": 11, "third": null, "third_percent": 0, "fourth": null, "fourth_percent": 0, "nitrogen": 0}, "nominal_atomic_percent": {"Hf": 29.67, "O": 66.67, "Si": 3.67}, "method": "One cell of this glass, which learned potentials quenched from the melt and DFT then relaxed. One cell's values scatter about the glass's. Springs kept the hot anions from pairing. So fast a quench leaves more disorder than a real glass has, and the composition may really crystallise or unmix. VASP then calculated the cells in r²SCAN+rVV10 at one k-point, without spin. A cell counts as relaxed if no force is over 0.15 eV/Å. A learned potential proposes how the ions follow a strain or a field, and directions in which it slides are pinned. That can leave one cell's modulus a fifth too high. The moduli are Voigt's averages, an upper bound. Neighbours are counted within 1.32 times the cation's usual distance to its three nearest anions, and their means are over the cations. The mean bond length averages each kind of bond's median. The formation energy is from the elements' crystals and molecules, whose runs had their own cutoff and k-meshes, with no correction. The electrons' responses are plain r²SCAN's. The spectrum is of independent electrons on a finer mesh, with the empty bands raised by HSE06's shift. Tauc's line is fitted where α is 30,000 to 200,000 per cm, and no gap is given where it ends well below the cells' lowest transitions. The index is at 633 nm, from ε∞ in a finite field, with that spectrum's dispersion.", "check_against_measurements": {"summary": "Against measurements on dense films and bulk glasses of oxides and oxynitrides, this method's mean error, and its root-mean-square error in a change, were: density 1% low and 5% (45 cases); Young's modulus 18% low and 21% (29 cases); index 1% high and 3% (34 cases); dielectric constant κ 3% low and 37% (76 cases); Tauc gap 13% low and 23% (31 cases, and 1 with no value). Over amorphous materials of all sorts, they were 1% high and 2% for 50 bond lengths, and 1% high and 13% for 53 coordination numbers. No formation energy or thermal conductivity was compared.", "properties": {"density": {"bar": "met", "least_change_taken_as_resolved": "12%"}, "Young's modulus": {"bar": "missed, with an error in a change of 21% (23% among films), against a bar of 11% and 64% for predicting no change", "least_change_taken_as_resolved": "26%"}, "refractive index": {"bar": "missed, with an error in a change of 4.1% among films, against a bar of 3.5% and 19% for predicting no change", "least_change_taken_as_resolved": "7%"}, "dielectric constant κ": {"bar": "missed, with an error in a change of 37% (45% among films), against a bar of 15% and 90% for predicting no change", "least_change_taken_as_resolved": "57%"}, "Tauc gap": {"bar": "missed, with an error in a change of 23%, against a bar of 9% and 39% for predicting no change", "least_change_taken_as_resolved": "26%"}, "mean bond length": {"bar": "missed, with an error in a change of 2.7% among films, against a bar of 2% and 22% for predicting no change", "least_change_taken_as_resolved": "4%"}, "mean coordination number": {"bar": "missed, with an error in a change of 13% (15% among films), against a bar of 10% and 69% for predicting no change", "least_change_taken_as_resolved": "17%"}}}, "atoms_in_the_cell": {"Hf": 29, "O": 66, "Si": 4}, "density_g_per_cm3": 9.039, "youngs_modulus_gpa": 174.062, "mean_coordination": 6.394, "mean_bond_length_angstrom": 2.076, "formation_energy_ev_per_atom": -3.658, "bulk_modulus_gpa": 153.102, "shear_modulus_gpa": 66.41, "failures": [], "structure_from_the_learned_potential": {"cubic_cell_side_angstrom": 10.545, "positions_angstrom": {"Hf": [[3.147, 0.309, 1.015], [1.778, 4.393, 0.901], [10.364, 6.299, 8.31], [7.571, 10.044, 8.558], [8.934, 4.875, 1.264], [5.177, 5.791, 5.64], [5.221, 5.561, 2.296], [5.542, 0.875, 3.174], [9.711, 7.955, 0.558], [9.238, 2.451, 9.313], [7.397, 8.011, 3.007], [0.234, 2.026, 1.958], [7.747, 3.291, 3.943], [10.42, 1.062, 6.397], [6.002, 2.462, 6.863], [0.269, 4.748, 4.176], [2.047, 4.251, 6.972], [4.66, 4.826, 9.098], [8.22, 0.26, 1.246], [8.755, 4.274, 6.66], [6.172, 2.62, 0.22], [5.519, 8.339, 0.044], [2.7, 1.033, 5.291], [1.968, 8.304, 6.127], [4.376, 8.585, 4.08], [2.516, 7.648, 9.505], [4.268, 10.442, 7.744], [0.196, 9.868, 3.348], [1.85, 7.042, 2.618]], "O": [[7.077, 1.82, 2.177], [7.38, 1.152, 9.988], [3.222, 4.81, 2.336], [4.409, 6.799, 9.634], [1.022, 6.577, 4.349], [0.476, 5.504, 2.146], [3.618, 7.179, 5.46], [8.534, 7.766, 4.655], [9.471, 3.487, 2.781], [9.424, 0.876, 2.869], [5.868, 6.897, 3.991], [6.051, 7.106, 6.824], [2.117, 2.242, 0.516], [0.926, 1.018, 4.336], [9.485, 6.14, 10.171], [0.004, 7.786, 6.636], [7.927, 3.642, 0.033], [8.489, 6.269, 7.426], [7.781, 2.899, 7.8], [3.828, 7.325, 2.55], [7.048, 4.558, 2.499], [9.244, 2.544, 5.526], [0.253, 4.965, 6.297], [1.564, 3.327, 2.901], [9.819, 9.882, 5.287], [4.026, 1.736, 6.765], [6.478, 9.616, 1.399], [2.589, 3.681, 9.058], [3.109, 8.68, 7.85], [8.724, 9.445, 10.247], [7.041, 7.846, 9.221], [4.12, 4.692, 7.056], [3.117, 0.839, 9.281], [1.363, 0.292, 1.923], [6.235, 7.038, 1.412], [1.872, 6.154, 8.03], [3.901, 10.193, 2.817], [3.701, 2.151, 3.808], [1.966, 8.872, 4.12], [2.152, 6.261, 0.427], [4.751, 1.507, 1.245], [1.563, 10.309, 6.566], [9.946, 4.219, 8.413], [6.251, 0.519, 7.246], [4.73, 4.463, 4.057], [1.518, 2.383, 6.421], [6.176, 9.569, 3.92], [5.513, 9.827, 9.2], [6.478, 5.331, 8.65], [10.521, 3.662, 0.447], [3.938, 9.918, 5.657], [9.138, 0.733, 7.932], [9.748, 1.291, 0.387], [0.505, 7.962, 9.44], [8.855, 4.931, 4.668], [5.36, 2.868, 8.917], [0.666, 1.855, 8.751], [8.186, 8.867, 7.096], [8.975, 9.171, 2.295], [3.465, 9.016, 0.213], [2.365, 4.346, 4.945], [8.681, 6.77, 1.932], [5.036, 4.386, 0.532], [0.732, 8.397, 1.771], [6.343, 1.939, 4.738], [6.736, 4.247, 5.835]], "Si": [[9.191, 8.485, 5.921], [7.024, 6.73, 8.043], [2.094, 2.114, 9.396], [3.203, 3.744, 3.66]]}}, "structure_relaxed_by_dft": {"cubic_cell_side_angstrom": 10.524, "positions_angstrom": {"Hf": [[3.141, 0.312, 1.034], [1.79, 4.373, 0.898], [10.354, 6.282, 8.291], [7.546, 10.03, 8.541], [8.931, 4.865, 1.264], [5.173, 5.769, 5.631], [5.207, 5.566, 2.283], [5.548, 0.87, 3.163], [9.697, 7.934, 0.545], [9.216, 2.449, 9.297], [7.398, 7.983, 2.995], [0.236, 2.008, 1.992], [7.727, 3.278, 3.931], [10.398, 1.059, 6.386], [5.972, 2.47, 6.855], [0.268, 4.749, 4.174], [2.026, 4.225, 6.964], [4.625, 4.82, 9.08], [8.203, 0.263, 1.237], [8.727, 4.273, 6.644], [6.159, 2.632, 0.233], [5.493, 8.323, 0.057], [2.688, 1.005, 5.245], [1.957, 8.243, 6.091], [4.391, 8.573, 4.082], [2.512, 7.65, 9.48], [4.253, 10.418, 7.714], [0.189, 9.814, 3.335], [1.883, 7.007, 2.611]], "O": [[7.073, 1.833, 2.175], [7.353, 1.158, 9.97], [3.166, 4.902, 2.383], [4.395, 6.79, 9.62], [1.046, 6.58, 4.367], [0.478, 5.495, 2.154], [3.621, 7.151, 5.434], [8.541, 7.748, 4.634], [9.459, 3.476, 2.786], [9.385, 0.854, 2.872], [5.874, 6.876, 3.986], [6.033, 7.092, 6.818], [2.114, 2.225, 0.528], [0.914, 1.025, 4.281], [9.479, 6.109, 10.15], [10.52, 7.771, 6.635], [7.915, 3.64, 0.027], [8.472, 6.254, 7.431], [7.757, 2.9, 7.785], [3.864, 7.357, 2.509], [7.027, 4.547, 2.483], [9.227, 2.544, 5.514], [0.24, 4.969, 6.292], [1.581, 3.328, 2.891], [9.8, 9.865, 5.277], [4.0, 1.731, 6.74], [6.444, 9.617, 1.402], [2.571, 3.673, 9.06], [3.09, 8.658, 7.813], [8.708, 9.437, 10.217], [7.03, 7.823, 9.232], [4.107, 4.662, 7.04], [3.115, 0.825, 9.269], [1.35, 0.259, 1.907], [6.252, 7.017, 1.399], [1.887, 6.144, 7.998], [3.881, 10.199, 2.847], [3.688, 2.163, 3.787], [1.982, 8.857, 4.102], [2.137, 6.245, 0.408], [4.748, 1.505, 1.248], [1.565, 10.275, 6.51], [9.952, 4.192, 8.385], [6.23, 0.533, 7.239], [4.723, 4.453, 4.037], [1.509, 2.366, 6.375], [6.189, 9.548, 3.908], [5.493, 9.788, 9.173], [6.45, 5.315, 8.64], [10.511, 3.655, 0.456], [3.954, 9.897, 5.639], [9.11, 0.74, 7.918], [9.73, 1.299, 0.399], [0.502, 7.949, 9.42], [8.83, 4.929, 4.654], [5.342, 2.87, 8.908], [0.668, 1.838, 8.723], [8.153, 8.844, 7.081], [8.963, 9.144, 2.266], [3.444, 9.008, 0.221], [2.353, 4.345, 4.949], [8.68, 6.748, 1.93], [4.967, 4.37, 0.548], [0.733, 8.35, 1.776], [6.325, 1.932, 4.731], [6.718, 4.238, 5.815]], "Si": [[9.171, 8.469, 5.916], [7.007, 6.72, 8.043], [2.09, 2.094, 9.384], [3.187, 3.754, 3.658]]}}, "run_times": ["melt and quench on the learned potential PET-MAD-S 1.6 (with VASP's single points, to correct its pressure), 6 runs (99 to 102 atoms): 3,299 to 9,871 s each on 4 vCPUs (AMD EPYC, Intel Xeon).", "r²SCAN+rVV10 relaxation in VASP, 6 runs (99 to 102 atoms): 497 to 619 s each on 16 vCPUs (AMD EPYC, Intel Xeon).", "r²SCAN response to a field in VASP, 4 runs (99 to 102 atoms): 863 to 2,133 s each on 16 vCPUs (AMD EPYC, Intel Xeon).", "r²SCAN+rVV10 force constants in VASP, 4 runs (99 to 102 atoms): 578 to 842 s each on 16 vCPUs (AMD EPYC, Intel Xeon).", "r²SCAN+rVV10 elastic constants in VASP, 6 runs (99 to 102 atoms): 802 to 1,333 s each on 16 vCPUs (AMD EPYC, Intel Xeon).", "HSE06 levels in VASP, 4 runs (99 to 102 atoms): 216 to 368 s each on 16 vCPUs (AMD EPYC, Intel Xeon).", "r²SCAN optical spectrum in VASP, 4 runs (99 to 102 atoms): 571 to 934 s each on 16 vCPUs (AMD EPYC, Intel Xeon)."]}